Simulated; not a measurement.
{"material": "amorphous Ge₂₃Sn₁₄Te₃₂Se₃₁", "nominal_atomic_percent": {"Ge": 23.0, "Se": 31.0, "Sn": 14.0, "Te": 32.0}, "how_its_cells_were_made": "A learned potential (a NEP) cooled 6 melts of about 100 atoms (starting temperature 1200 K) at 0.7 K/ps, under 0.3 GPa, and another, PET-MAD, annealed them. VASP, in r²SCAN+rVV10 without spin, then relaxed each glass's atoms and volume at 0 K. The melts were cooled under a load, which was chosen to bring six trial glasses near their measured densities. So fast a quench leaves more disorder than a real glass has, and the composition may really crystallise or unmix.", "cells": 6, "density": {"method": "The volume that VASP's r²SCAN+rVV10 gave after the learned potential's quench.", "known_error": "It was about 4% under the measured density in 32 chalcogenide glasses and films.", "g_per_cm3": 5.23}, "thermal_conductivity": {"method": "Calculated by the harmonic theory of Allen and Feldman, in r²SCAN+rVV10 without spin, by our plane-wave PAW DFT code. That relaxed each cell's atoms again at its volume, to 0.003 eV/Å, and found its force constants by perturbation theory, at 300 eV and Γ. They were interpolated to 4×4×4 wavevectors, with the long-ranged forces of the Born charges. Those forces are left out in cells 1, 3, 5 and 6, and the levels there are smeared by 0.05 eV. A mode's diffusivity sums its couplings to the others by the heat flux, and we gave that sum's delta function a Gaussian's standard deviation of 0.32 to 0.33 meV, which is four spacings of the lower half of the modes. The modes have Bose–Einstein statistics, and the structure is frozen at every temperature. Anharmonicity, the long free paths of sound waves, any electrons' heat and a film's interfaces are left out.", "known_error": "It usually reads low, and it failed its check on changes. For about 35 chalcogenide glasses and films at room temperature, it gave a median of about 0.75 of the measured value, and 0.6 to 1.15 for eight in ten. Most bulk selenides read about 0.7, as did Ge₂Sb₂Te₅, the best-measured film, while one laboratory's films and two Te-rich glasses mostly read high. It followed the changes among bulk Ge–Ga–Se glasses, but among like tellurides it did worse than assuming none. Other temperatures are unchecked, and many such glasses soften or crystallise below 600 K.", "numerical_tests": "In tests on about ten chalcogenide cells, another k-point moved the value at 300 K by up to 4%, and the recommended 500 eV by about 1% at most. Leaving out the Born charges' forces lowered it by 2 to 6%. VASP's force constants, with our own sum, gave 7% more in one cell. Twice the atoms moved GeSe₂'s by −1 ± 3%.", "cautions": ["Some of these results are doubtful; see the notes after them."], "at_300_k_w_per_m_k": 0.15, "its_standard_error_over_the_cells": 0.002, "by_cell_at_300_k_w_per_m_k": {"1": 0.151, "2": 0.145, "3": 0.152, "4": 0.16, "5": 0.145, "6": 0.15}, "thermal_diffusivity_at_300_k_mm2_per_s": 0.118, "by_temperature_w_per_m_k": {"100 K": 0.14, "150 K": 0.146, "200 K": 0.149, "250 K": 0.15, "300 K": 0.15, "400 K": 0.151, "500 K": 0.151, "600 K": 0.151}, "notes_on_the_results": {"cautions": ["In cells 1 and 6, some interpolated modes away from Γ are imaginary, and are left out.", "Cell 5: Its response to a field was very uneven, or off by over 10% by the program's estimate, so it was run again without the field."]}}, "minimum_thermal_conductivity": {"method": "Cahill and Pohl's formula, for comparison, with the speeds of sound from Voigt's averages of VASP's r²SCAN+rVV10 elastic constants. For those a learned potential proposed how the ions follow a strain.", "known_error": "It reads high. For about 35 chalcogenides, the value at 300 K was a median 1.3 times the measured one, and 1.1 to 2.1 for eight in ten. Such cells' Young's moduli average about 14% under the measured ones, so the speeds are probably a little low.", "longitudinal_and_transverse_speeds_km_per_s": [2.34, 1.22], "at_300_k_w_per_m_k": 0.26, "at_high_temperature_w_per_m_k": 0.27}, "thermodynamics": {"method": "Our harmonic sums over the same r²SCAN+rVV10 modes of our DFT code, at constant volume.", "known_error": "They weren't checked against measurements. They leave out anharmonicity, expansion, the glass transition and the configurational entropy.", "heat_capacity_j_per_g_k": {"100 K": 0.193, "150 K": 0.221, "200 K": 0.233, "250 K": 0.24, "300 K": 0.244, "400 K": 0.248, "500 K": 0.249, "600 K": 0.25}, "vibrational_entropy_at_300_k_j_per_k_and_mole_of_atoms": 45.2, "zero_point_energy_mev_per_atom": 22.2}, "vibrations": {"method": "Our sums over the same harmonic r²SCAN+rVV10 modes and Allen–Feldman diffusivities of our DFT code, with the cells pooled. A participation ratio is 1 where all atoms share a mode's energy equally.", "known_error": "They weren't checked against measurements. In four cells of various glasses, VASP's wavenumbers agreed within about 5 cm⁻¹ (root mean square). So small a cell describes the lowest band poorly, and overstates a localised mode's participation ratio.", "columns": ["per cent of the modes", "their mean diffusivity in mm²/s", "per cent of the conductivity at 300 K", "their mean participation ratio at Γ", "per cent of the infrared intensity at Γ, by the Born charges of cells 2 and 4"], "by_wavenumber_per_cm": {"0 to 20": [2.8, 0.49, 12.0, 0.35, 0.6], "20 to 40": [10.0, 0.286, 25.3, 0.45, 3.4], "40 to 60": [13.6, 0.2, 23.7, 0.45, 5.6], "60 to 80": [13.3, 0.147, 17.0, 0.45, 7.5], "80 to 100": [11.1, 0.106, 10.2, 0.38, 8.6], "100 to 120": [8.0, 0.069, 4.8, 0.28, 9.5], "120 to 140": [6.8, 0.042, 2.4, 0.18, 9.3], "140 to 160": [6.6, 0.03, 1.7, 0.15, 9.9], "160 to 180": [5.6, 0.025, 1.2, 0.13, 8.3], "180 to 200": [4.2, 0.014, 0.5, 0.08, 6.5], "200 to 220": [3.2, 0.007, 0.2, 0.06, 4.2], "220 to 240": [4.1, 0.012, 0.4, 0.07, 5.3], "240 to 260": [4.2, 0.013, 0.4, 0.07, 10.1], "260 to 280": [3.6, 0.008, 0.2, 0.06, 6.1], "280 to 300": [2.1, 0.006, 0.1, 0.06, 4.4], "300 to 320": [0.6, 0.003, 0.0, 0.04, 0.6], "320 to 340": [0.1, 0.0, 0.0, 0.03, 0.0]}}, "run_times": ["r²SCAN+rVV10 relaxation, perturbation theory and Allen–Feldman sums in our DFT code, 4 runs (100 atoms): 886 to 1,043 s each on 16 vCPUs (AMD EPYC, Intel Xeon).", "r²SCAN+rVV10 relaxation, perturbation theory with a field and Allen–Feldman sums in our DFT code, 3 runs (100 atoms): 1,069 to 1,139 s each on 16 vCPUs (AMD EPYC)."]}